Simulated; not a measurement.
{"formula": "Li2SiO3", "space_group": "Cmc2_1", "property": "orbital make-up of the electronic states", "method": {"name": "r²SCAN, with Löwdin's projections of the states", "program": "our DFT code", "known_error": "In our tests on 61 crystals, our DFT code and VASP agreed within 0.05 eV on a centre and 1 point on a share nine times in ten, but another choice of orbitals often changes a share by 10 to 60% of itself, and typically moves a centre by 0.1 eV, or by 0.3 for an early metal's d and 0.7 for a metal's p."}, "notes": ["Our DFT code projects the states on free atoms' orbitals, made orthogonal by Löwdin's method, and our own script averages over energy, so counts and shares are approximate.", "A shell's centre is the mean energy of the middle 80% of its filled states, over all its element's atoms, and its marks are the means around their 10% and 90% points. Its count includes its share of the bonds, so a formally empty shell has one too.", "What a shell has below the lowest energy that is counted, as in the 2s bands of N, O and F, is left out, so its count can be short.", "Energies are from the valence-band top, and states are counted down to −12 eV. A shell may have gaps between its marks, so its centre is a mean and needn't be a level. Weight in a distant band can pull a mark far out, and the centre too.", "The shares of the highest filled and the lowest empty state are means over any states that are degenerate with them. Those within 0.3 eV can differ, since a flatter band nearby can outweigh that state.", "The remaining notes are on the crystal's structure and ground state.", "The gap in r²SCAN is typically 20 to 30% too narrow, by our tests."], "caution": "Some of these results are doubtful; see the notes after them.", "values": {"filled_shells": {"Si 3p": {"electrons_per_atom": 0.9, "centre_eV": -4.07, "lower_mark_eV": -6.8, "upper_mark_eV": -1.5}, "O 2p": {"electrons_per_atom": 5.2, "centre_eV": -2.27, "lower_mark_eV": -5.4, "upper_mark_eV": -0.5}}, "shares_within_0.3_eV_of_the_valence_band_top_percent": {"O 2p": 98, "the rest": 2}, "shares_within_0.3_eV_of_the_conduction_band_bottom_percent": {"O 2p": 4, "the rest": 96}, "shares_of_the_highest_filled_state_percent": {"O 2p": 99, "the rest": 1}, "shares_of_the_lowest_empty_state_percent": {"O 2p": 2, "the rest": 98}}, "structure": {"cell": {"a": 9.353, "b": 5.364, "c": 4.665}, "sites": [["Li", "8b", 0.1741, 0.1562, 0], ["Si", "4a", 0, 0.3281, 0.4959], ["O", "4a", 0, 0.3845, 0.8503], ["O", "8b", 0.1452, 0.1901, 0.4128]], "relaxed_in": "r²SCAN", "starting_structure": "a measured one from the Crystallography Open Database"}, "ground_state": {"method": "r²SCAN", "program": "our DFT code", "energy_above_hull_meV_per_atom": 0, "magnetic_order": "none"}, "notes_on_the_results": {"notes": ["The rest of the states lies in shells that aren't named, such as most elements' outer s, or in no orbital, as between the atoms. At the conduction-band bottom it is so large that the named shells are a poor description. Most metals' empty p shells aren't projected on, so their neighbours' counts and shares take in part of that weight."]}, "run_times": {"this_property": ["Our DFT code, r²SCAN single point with density of states (12 atoms, 6×6×6 k-mesh, 12×12×12 k-mesh for the density of states): 14 s on 16 vCPUs (AMD EPYC)."]}}